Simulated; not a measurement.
{"formula": "VSiO(PO4)2", "space_group": "P4/ncc", "property": "Bader charges", "method": {"name": "r²SCAN+U (U = 1 eV on V), with Bader's analysis of the density", "program": "our DFT code", "known_error": "In our tests on over 100 crystals, our DFT code's and VASP's mean charges of an element differed by 0.01 e in the median, and by about 0.3 e at most, in perchlorates, where our DFT code's match a calculation with all the electrons."}, "notes": ["Sites are numbered by element in the order of the structure's list, and are given only where an element's atoms differ by 0.05 e or more.", "A Bader charge is not an oxidation state: in a salt it's usually smaller, and in an alloy it also counts how the atoms share the space.", "Our own script averages the atoms' charges, and gives any maximum of the density on a bond between two like atoms of a non-metal or metalloid to those atoms.", "The remaining notes are on the crystal's structure and ground state.", "r²SCAN+U can choose the wrong magnetic order, or give one to a crystal that really has none.", "A U can give moments to a compound with one d electron that really has none, as it does the metal SrVO₃, and VO₂, whose ions really pair."], "caution": "The crystal's structure or ground state is in some doubt; see the notes after the results.", "structure": {"origin_choice": 2, "cell": {"a": 8.739, "c": 8.151}, "sites": [["V", "4c", 0.25, 0.25, 0.1445], ["Si", "4b", 0.75, 0.25, 0], ["P", "8f", 0.0706, 0.9294, 0.25], ["O", "4c", 0.25, 0.25, 0.4489], ["O", "16g", 0.0886, 0.0963, 0.6902], ["O", "16g", 0.1094, 0.6905, 0.6115]], "relaxed_in": "r²SCAN+U (U = 1 eV on V)", "starting_structure": "a measured one from the Crystallography Open Database"}, "values": {"mean_charges_e": {"V": 2.21, "Si": 3.37, "P": 3.92, "O": -1.49}, "charges_of_unlike_sites_e": {"O1": -0.84, "O2": -1.5, "O3": -1.64}, "mean_basin_volumes_Å3": {"V": 7.5, "Si": 2.7, "P": 2.7, "O": 15.5}}, "ground_state": {"method": "r²SCAN+U", "program": "our DFT code", "energy_above_hull_meV_per_atom": 6, "magnetic_order": "antiferromagnetic", "kind_of_order_is_decided_in_this_method": false}, "notes_on_the_results": {"notes": ["The remaining notes are on the crystal's structure and ground state.", "The magnetic order is undecided, since the lowest states are too close to rank with confidence.", "The gap depends on the order: in r²SCAN+U and on the same k-points, another state, with a net moment of 1.0 μB per formula unit, has a gap that is 0.11 eV narrower."]}, "run_times": {"this_property": ["Our DFT code, r²SCAN+U single point with Bader charges (52 atoms, 72 k-points, spin-polarised): 97 s on 16 vCPUs (AMD EPYC)."]}}